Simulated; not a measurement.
{"formula": "Rb4Nb2Si8O23", "space_group": "P-1", "property": "band gap", "method": {"name": "HSE06, without phonons or spin–orbit coupling, but for the values that name the coupling", "program": "dft"}, "notes": ["Coordinates of k are in the reciprocal axes of the conventional cell."], "structure": {"cell": {"a": 6.919, "b": 7.794, "c": 11.037, "alpha": 76.36, "beta": 89.03, "gamma": 71.54}, "sites": [["Rb", "2i", 0.291, 0.2792, 0.4934], ["Rb", "2i", 0.3147, 0.2225, 0.1475], ["Nb", "2i", 0.2152, 0.7559, 0.6808], ["Si", "2i", 0.0534, 0.3635, 0.7854], ["Si", "2i", 0.1562, 0.7969, 0.9971], ["Si", "2i", 0.1667, 0.8323, 0.368], ["Si", "2i", 0.4995, 0.302, 0.8046], ["O", "1a", 0, 0, 0], ["O", "2i", 0.0243, 0.5712, 0.7124], ["O", "2i", 0.0221, 0.7498, 0.2996], ["O", "2i", 0.0568, 0.0493, 0.3626], ["O", "2i", 0.0711, 0.6412, 0.0869], ["O", "2i", 0.1751, 0.7657, 0.8605], ["O", "2i", 0.2275, 0.7066, 0.5082], ["O", "2i", 0.293, 0.2455, 0.829], ["O", "2i", 0.3734, 0.8975, 0.6484], ["O", "2i", 0.3792, 0.7735, 0.0578], ["O", "2i", 0.3711, 0.821, 0.2881], ["O", "2i", 0.4567, 0.5191, 0.7451]], "relaxed_in": "r²SCAN", "starting_structure": "a measured one from the Crystallography Open Database"}, "values": {"band_gap_eV": 5.72, "gap_type": "indirect, but nearly direct", "valence_top_at": "Γ", "conduction_bottom_at": "zone-boundary point k = (0.5, 0.5, 0)", "least_direct_gap_eV": 5.73, "least_direct_gap_at": "Γ", "band_gap_with_spin_orbit_eV": 5.72}, "ground_state": {"method": "r²SCAN", "program": "dft", "energy_above_hull_meV_per_atom": 0, "band_gap_eV": 4.49, "magnetic_order": "none"}, "notes_on_the_results": {"notes": ["Spin–orbit coupling doesn't change the gap in r²SCAN on this structure, and so is taken not to change HSE06's."], "on_the_method": {"known_error": "In our tests on 35 oxides of early transition metals to which it gave over 4 eV, HSE06's gap was always wider than the measured one, mostly an edge of absorption, by 1.0 eV on average."}}, "run_times": {"this_property": ["HSE06 single point with band energies (37 atoms, 12 k-points, bands at 6 k-points): 46 s on 16 vCPUs (AMD EPYC).", "r²SCAN+SOC single point with band energies (37 atoms, 18 k-points, with a search for the band edges over many further k-points): 39 s on 16 vCPUs (AMD EPYC).", "Together these used 23 vCPU-minutes.", "Of these, the runs added for a study of the band edges with spin–orbit coupling (methods run: r²SCAN+SOC) used 10 vCPU-minutes.", "A calculation may also rest on runs that weren't added for it."]}}